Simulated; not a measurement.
{"material": "amorphous Al₀.₇Nb₀.₃O₁.₈ on GaN", "family": "amorphous insulators on GaN and silicon carbide", "design": {"channel": "GaN", "host": "Al", "guest": "Nb", "share": 0.3, "nitrogen": 0}, "what": "one periodic stack of amorphous Al₀.₇Nb₀.₃O₁.₈ and GaN(0001), with two interfaces", "formula": "Al28Ga120Nb12H18N120O81", "method": "Quenched from the melt with the learned potential PET-MAD, and partly relaxed in r²SCAN with the channel's inner planes held. The barriers use this stack's line-up, HSE06 edges for the channel, and dielectric-dependent PBE0 edges for the vibrating glass. The channel is two mirrored halves, whose backs are capped with hydrogen and face each other across a gap.", "check_against_measurements": {"summary": "Barriers for holes were compared with 18 photoemission values from three groups, mostly of simple oxides on GaN. A change of insulator within one group's values was 0.63 eV off, against 1.03 eV for predicting no change, but among the metal oxides alone it was hardly better than predicting no change. Barriers for electrons failed the same check (1.6 eV off, no better than no change), and oxynitrides, the interface's own dipole and the other properties are unchecked.", "properties": {"barrier for holes": {"bar": "missed, with an error in a change of 0.63 eV, where 0.5 was allowed and predicting no change gives 1.03", "least_change_taken_as_resolved": "0.65 eV"}}, "failed": {"barrier for electrons": "an error in a change of 1.63 eV, against a bar of 0.50 and 1.60 for predicting no change"}}, "known_limit": "Against 12 measured cases on GaN and SiC, ten of this method's conduction edges were within about 0.8 eV, as often high as low. MgO's was about 3 eV too low, and that of an oxide of Al and Ti 1.5 eV too high. So a change in the barrier for electrons between insulators was no better than predicting none.", "caveats": ["By our own rule, a cell is partly crystallised if its cations' strongest Bragg peak is over half a perfect crystal's. Glassy ones have 0.15 to 0.4 of it, and some lie between.", "The hybrid's gaps of these glasses can miss those of real films by about 2 eV either way. Silica's is 9.9 eV against a measured 8.9 (Afanas'ev and Stesmans, 2000), and MgO's barriers on GaN are 2.3 eV for holes and 0.1 for electrons, against a measured 1.2 and 2.8 (Supardan and colleagues, 2019)."], "against_photoemission": "This very pair wasn't compared. In the check's Al₂O₃ on GaN, the insulator's conduction edge over the channel's valence edge is 0.13 eV above the median of 3 series of measurements (whose values span 0.8 eV), and the barrier for holes is within 0.1 eV of the median of 2 series of measurements (whose values span 0.8 eV). This design may miss by another amount.", "quench_ps": 13.8, "partly_crystallised": false, "strongest_bragg_peak_of_the_cations": 0.303, "barriers_ev": {"electrons": 1.645, "holes": 1.194}, "r2scan_gap_at_one_k_point_ev": 2.203, "largest_force_left_ev_angstrom": 0.086, "structure_from_learned_potential": {"lattice_angstrom": [[9.567, 5.524, 0.0], [-9.567, 5.524, 0.0], [0.0, 0.0, 45.606]], "sites_fractional": [["Ga", 0.9979, 0.4988, 0.6144], ["Ga", 0.1657, 0.8335, 0.6174], ["Ga", 0.9979, 0.0012, 0.6137], ["Ga", 0.165, 0.3363, 0.6124], ["Ga", 0.3285, 0.6648, 0.618], ["Ga", 0.3331, 0.1676, 0.6121], ["Ga", 0.4997, 0.5018, 0.6132], ["Ga", 0.6712, 0.8343, 0.6154], ["Ga", 0.4972, 0.9961, 0.6194], ["Ga", 0.6642, 0.3316, 0.6146], ["Ga", 0.8333, 0.6657, 0.6145], ["Ga", 0.8267, 0.1601, 0.6126], ["N", 0.1635, 0.6669, 0.6015], ["N", 0.3328, 0.9987, 0.6021], ["N", 0.166, 0.1683, 0.5999], ["N", 0.3337, 0.5027, 0.6008], ["N", 0.4994, 0.831, 0.6038], ["N", 0.5011, 0.3348, 0.6002], ["N", 0.6676, 0.6663, 0.6003], ["N", 0.8327, 0.9967, 0.5988], ["N", 0.6584, 0.1635, 0.6016], ["N", 0.8316, 0.4975, 0.6011], ["N", 0.9998, 0.8334, 0.6021], ["N", 0.9944, 0.3308, 0.6006], ["Ga", 0.1668, 0.6673, 0.5588], ["Ga", 0.3336, 0.9989, 0.5589], ["Ga", 0.1663, 0.1667, 0.5575], ["Ga", 0.3339, 0.5015, 0.5581], ["Ga", 0.4999, 0.8332, 0.5598], ["Ga", 0.5006, 0.3339, 0.5576], ["Ga", 0.6672, 0.6672, 0.5579], ["Ga", 0.8331, 0.9989, 0.5572], ["Ga", 0.6641, 0.1655, 0.5586], ["Ga", 0.8331, 0.4996, 0.5581], ["Ga", 0.0007, 0.8334, 0.5587], ["Ga", 0.9989, 0.333, 0.5577], ["N", 0.0, 0.5, 0.5442], ["N", 0.1667, 0.8333, 0.5442], ["N", 0.0, 0.0, 0.5442], ["N", 0.1667, 0.3333, 0.5442], ["N", 0.3333, 0.6667, 0.5442], ["N", 0.3333, 0.1667, 0.5442], ["N", 0.5, 0.5, 0.5442], ["N", 0.6667, 0.8333, 0.5442], ["N", 0.5, 0.0, 0.5442], ["N", 0.6667, 0.3333, 0.5442], ["N", 0.8333, 0.6667, 0.5442], ["N", 0.8333, 0.1667, 0.5442], ["Ga", 0.0, 0.5, 0.5013], ["Ga", 0.1667, 0.8333, 0.5013], ["Ga", 0.0, 0.0, 0.5013], ["Ga", 0.1667, 0.3333, 0.5013], ["Ga", 0.3333, 0.6667, 0.5013], ["Ga", 0.3333, 0.1667, 0.5013], ["Ga", 0.5, 0.5, 0.5013], ["Ga", 0.6667, 0.8333, 0.5013], ["Ga", 0.5, 0.0, 0.5013], ["Ga", 0.6667, 0.3333, 0.5013], ["Ga", 0.8333, 0.6667, 0.5013], ["Ga", 0.8333, 0.1667, 0.5013], ["N", 0.1667, 0.6667, 0.4873], ["N", 0.3333, 1.0, 0.4873], ["N", 0.1667, 0.1667, 0.4873], ["N", 0.3333, 0.5, 0.4873], ["N", 0.5, 0.8333, 0.4873], ["N", 0.5, 0.3333, 0.4873], ["N", 0.6667, 0.6667, 0.4873], ["N", 0.8333, 1.0, 0.4873], ["N", 0.6667, 0.1667, 0.4873], ["N", 0.8333, 0.5, 0.4873], ["N", 0.0, 0.8333, 0.4873], ["N", 1.0, 0.3333, 0.4873], ["Ga", 0.1667, 0.6667, 0.4444], ["Ga", 0.3333, 1.0, 0.4444], ["Ga", 0.1667, 0.1667, 0.4444], ["Ga", 0.3333, 0.5, 0.4444], ["Ga", 0.5, 0.8333, 0.4444], ["Ga", 0.5, 0.3333, 0.4444], ["Ga", 0.6667, 0.6667, 0.4444], ["Ga", 0.8333, 1.0, 0.4444], ["Ga", 0.6667, 0.1667, 0.4444], ["Ga", 0.8333, 0.5, 0.4444], ["Ga", 0.0, 0.8333, 0.4444], ["Ga", 1.0, 0.3333, 0.4444], ["N", 0.0, 0.5, 0.4303], ["N", 0.1667, 0.8333, 0.4303], ["N", 0.0, 0.0, 0.4303], ["N", 0.1667, 0.3333, 0.4303], ["N", 0.3333, 0.6667, 0.4303], ["N", 0.3333, 0.1667, 0.4303], ["N", 0.5, 0.5, 0.4303], ["N", 0.6667, 0.8333, 0.4303], ["N", 0.5, 0.0, 0.4303], ["N", 0.6667, 0.3333, 0.4303], ["N", 0.8333, 0.6667, 0.4303], ["N", 0.8333, 0.1667, 0.4303], ["Ga", 0.0, 0.5, 0.3874], ["Ga", 0.1667, 0.8333, 0.3874], ["Ga", 0.0, 0.0, 0.3874], ["Ga", 0.1667, 0.3333, 0.3874], ["Ga", 0.3333, 0.6667, 0.3874], ["Ga", 0.3333, 0.1667, 0.3874], ["Ga", 0.5, 0.5, 0.3874], ["Ga", 0.6667, 0.8333, 0.3874], ["Ga", 0.5, 0.0, 0.3874], ["Ga", 0.6667, 0.3333, 0.3874], ["Ga", 0.8333, 0.6667, 0.3874], ["Ga", 0.8333, 0.1667, 0.3874], ["N", 0.1667, 0.6667, 0.3734], ["N", 0.3333, 1.0, 0.3734], ["N", 0.1667, 0.1667, 0.3734], ["N", 0.3333, 0.5, 0.3734], ["N", 0.5, 0.8333, 0.3734], ["N", 0.5, 0.3333, 0.3734], ["N", 0.6667, 0.6667, 0.3734], ["N", 0.8333, 1.0, 0.3734], ["N", 0.6667, 0.1667, 0.3734], ["N", 0.8333, 0.5, 0.3734], ["N", 0.0, 0.8333, 0.3734], ["N", 1.0, 0.3333, 0.3734], ["H", 0.3333, 1.0, 0.351], ["H", 0.1667, 0.1667, 0.351], ["H", 0.3333, 0.5, 0.351], ["H", 0.5, 0.8333, 0.351], ["H", 0.6667, 0.6667, 0.351], ["H", 0.6667, 0.1667, 0.351], ["H", 0.8333, 0.5, 0.351], ["H", 0.0, 0.8333, 0.351], ["H", 1.0, 0.3333, 0.351], ["Ga", 0.0019, 0.498, 0.9986], ["Ga", 0.167, 0.8316, 0.0028], ["Ga", 0.006, 0.9986, 0.0022], ["Ga", 0.1687, 0.3324, 0.9976], ["Ga", 0.3362, 0.6677, 0.9986], ["Ga", 0.3368, 0.1713, 0.0], ["Ga", 0.5043, 0.5041, 0.0009], ["Ga", 0.6704, 0.8362, 0.0016], ["Ga", 0.4996, 0.0014, 0.9991], ["Ga", 0.6675, 0.3332, 0.9988], ["Ga", 0.8321, 0.6662, 0.0006], ["Ga", 0.836, 0.1683, 0.0021], ["N", 0.1654, 0.6628, 0.0141], ["N", 0.3342, 0.0025, 0.0143], ["N", 0.1698, 0.1678, 0.014], ["N", 0.3325, 0.4998, 0.0132], ["N", 0.5037, 0.8373, 0.0137], ["N", 0.5027, 0.3354, 0.0145], ["N", 0.6713, 0.6713, 0.0158], ["N", 0.8391, 0.0026, 0.0148], ["N", 0.6673, 0.1648, 0.014], ["N", 0.8356, 0.4999, 0.0126], ["N", 0.9999, 0.8302, 0.0153], ["N", 0.0041, 0.3344, 0.0137], ["Ga", 0.1664, 0.6651, 0.0568], ["Ga", 0.3341, 0.0011, 0.057], ["Ga", 0.1678, 0.1678, 0.0568], ["Ga", 0.333, 0.5, 0.0561], ["Ga", 0.5002, 0.8339, 0.0566], ["Ga", 0.5006, 0.3338, 0.0568], ["Ga", 0.6673, 0.6671, 0.0576], ["Ga", 0.8338, 0.0001, 0.0574], ["Ga", 0.6661, 0.1661, 0.0568], ["Ga", 0.8338, 0.4997, 0.0562], ["Ga", 0.9995, 0.8325, 0.0577], ["Ga", 0.0016, 0.3341, 0.0566], ["N", 0.0, 0.5, 0.071], ["N", 0.1667, 0.8333, 0.071], ["N", 0.0, 0.0, 0.071], ["N", 0.1667, 0.3333, 0.071], ["N", 0.3333, 0.6667, 0.071], ["N", 0.3333, 0.1667, 0.071], ["N", 0.5, 0.5, 0.071], ["N", 0.6667, 0.8333, 0.071], ["N", 0.5, 0.0, 0.071], ["N", 0.6667, 0.3333, 0.071], ["N", 0.8333, 0.6667, 0.071], ["N", 0.8333, 0.1667, 0.071], ["Ga", 0.0, 0.5, 0.1139], ["Ga", 0.1667, 0.8333, 0.1139], ["Ga", 0.0, 0.0, 0.1139], ["Ga", 0.1667, 0.3333, 0.1139], ["Ga", 0.3333, 0.6667, 0.1139], ["Ga", 0.3333, 0.1667, 0.1139], ["Ga", 0.5, 0.5, 0.1139], ["Ga", 0.6667, 0.8333, 0.1139], ["Ga", 0.5, 0.0, 0.1139], ["Ga", 0.6667, 0.3333, 0.1139], ["Ga", 0.8333, 0.6667, 0.1139], ["Ga", 0.8333, 0.1667, 0.1139], ["N", 0.1667, 0.6667, 0.1279], ["N", 0.3333, 1.0, 0.1279], ["N", 0.1667, 0.1667, 0.1279], ["N", 0.3333, 0.5, 0.1279], ["N", 0.5, 0.8333, 0.1279], ["N", 0.5, 0.3333, 0.1279], ["N", 0.6667, 0.6667, 0.1279], ["N", 0.8333, 1.0, 0.1279], ["N", 0.6667, 0.1667, 0.1279], ["N", 0.8333, 0.5, 0.1279], ["N", 0.0, 0.8333, 0.1279], ["N", 1.0, 0.3333, 0.1279], ["Ga", 0.1667, 0.6667, 0.1708], ["Ga", 0.3333, 1.0, 0.1708], ["Ga", 0.1667, 0.1667, 0.1708], ["Ga", 0.3333, 0.5, 0.1708], ["Ga", 0.5, 0.8333, 0.1708], ["Ga", 0.5, 0.3333, 0.1708], ["Ga", 0.6667, 0.6667, 0.1708], ["Ga", 0.8333, 1.0, 0.1708], ["Ga", 0.6667, 0.1667, 0.1708], ["Ga", 0.8333, 0.5, 0.1708], ["Ga", 0.0, 0.8333, 0.1708], ["Ga", 1.0, 0.3333, 0.1708], ["N", 0.0, 0.5, 0.1849], ["N", 0.1667, 0.8333, 0.1849], ["N", 0.0, 0.0, 0.1849], ["N", 0.1667, 0.3333, 0.1849], ["N", 0.3333, 0.6667, 0.1849], ["N", 0.3333, 0.1667, 0.1849], ["N", 0.5, 0.5, 0.1849], ["N", 0.6667, 0.8333, 0.1849], ["N", 0.5, 0.0, 0.1849], ["N", 0.6667, 0.3333, 0.1849], ["N", 0.8333, 0.6667, 0.1849], ["N", 0.8333, 0.1667, 0.1849], ["Ga", 0.0, 0.5, 0.2278], ["Ga", 0.1667, 0.8333, 0.2278], ["Ga", 0.0, 0.0, 0.2278], ["Ga", 0.1667, 0.3333, 0.2278], ["Ga", 0.3333, 0.6667, 0.2278], ["Ga", 0.3333, 0.1667, 0.2278], ["Ga", 0.5, 0.5, 0.2278], ["Ga", 0.6667, 0.8333, 0.2278], ["Ga", 0.5, 0.0, 0.2278], ["Ga", 0.6667, 0.3333, 0.2278], ["Ga", 0.8333, 0.6667, 0.2278], ["Ga", 0.8333, 0.1667, 0.2278], ["N", 0.1667, 0.6667, 0.2418], ["N", 0.3333, 1.0, 0.2418], ["N", 0.1667, 0.1667, 0.2418], ["N", 0.3333, 0.5, 0.2418], ["N", 0.5, 0.8333, 0.2418], ["N", 0.5, 0.3333, 0.2418], ["N", 0.6667, 0.6667, 0.2418], ["N", 0.8333, 1.0, 0.2418], ["N", 0.6667, 0.1667, 0.2418], ["N", 0.8333, 0.5, 0.2418], ["N", 0.0, 0.8333, 0.2418], ["N", 1.0, 0.3333, 0.2418], ["H", 0.3333, 1.0, 0.2642], ["H", 0.1667, 0.1667, 0.2642], ["H", 0.3333, 0.5, 0.2642], ["H", 0.5, 0.8333, 0.2642], ["H", 0.6667, 0.6667, 0.2642], ["H", 0.6667, 0.1667, 0.2642], ["H", 0.8333, 0.5, 0.2642], ["H", 0.0, 0.8333, 0.2642], ["H", 1.0, 0.3333, 0.2642], ["O", 0.8564, 0.1529, 0.961], ["Al", 0.5004, 0.1796, 0.9448], ["O", 0.3127, 0.3437, 0.7472], ["O", 0.3359, 0.2134, 0.6519], ["O", 0.1715, 0.8451, 0.6577], ["O", 0.7576, 0.0583, 0.8225], ["O", 0.5577, 0.9287, 0.7793], ["O", 0.9723, 0.1094, 0.8595], ["O", 0.0026, 0.3742, 0.8446], ["O", 0.6653, 0.9622, 0.8785], ["O", 0.5021, 0.2044, 0.9059], ["O", 0.5371, 0.5405, 0.9629], ["Nb", 0.7769, 0.4542, 0.8115], ["Al", 0.6744, 0.6818, 0.9468], ["Nb", 0.1444, 0.7978, 0.8824], ["O", 0.2596, 0.9804, 0.8687], ["O", 0.043, 0.8049, 0.8403], ["O", 0.7112, 0.3881, 0.8521], ["Al", 0.1396, 0.4833, 0.6706], ["Al", 0.3401, 0.1428, 0.8844], ["O", 0.0358, 0.2711, 0.8008], ["Al", 0.1685, 0.3123, 0.7739], ["O", 0.404, 0.6089, 0.7243], ["Nb", 0.6035, 0.9693, 0.7387], ["O", 0.4565, 0.0068, 0.9582], ["O", 0.0775, 0.3501, 0.9027], ["Al", 0.3695, 0.3761, 0.8374], ["Al", 0.168, 0.4987, 0.8644], ["Al", 0.4971, 0.341, 0.6687], ["O", 0.4606, 0.3417, 0.7055], ["Nb", 0.7579, 0.5794, 0.7382], ["O", 0.3288, 0.6087, 0.8856], ["Al", 0.721, 0.929, 0.7937], ["O", 0.5872, 0.7548, 0.807], ["O", 0.2822, 0.8324, 0.9099], ["O", 0.4418, 0.8775, 0.8332], ["O", 0.4239, 0.863, 0.723], ["O", 0.838, 0.6919, 0.9592], ["O", 0.3066, 0.3499, 0.8007], ["Nb", 0.4123, 0.7429, 0.8069], ["O", 0.9087, 0.0584, 0.9127], ["O", 0.8189, 0.6324, 0.6554], ["O", 0.8271, 0.5154, 0.7081], ["O", 0.3552, 0.1973, 0.9583], ["Al", 0.0797, 0.2679, 0.7164], ["O", 0.8951, 0.9283, 0.7981], ["O", 0.7444, 0.433, 0.7649], ["O", 0.9237, 0.9466, 0.7099], ["O", 0.1543, 0.0366, 0.7494], ["O", 0.1804, 0.7029, 0.7097], ["Al", 0.0831, 0.4532, 0.8066], ["Al", 0.4648, 0.4883, 0.7247], ["O", 0.655, 0.2993, 0.9603], ["Al", 0.0062, 0.8248, 0.9459], ["O", 0.1559, 0.8301, 0.9619], ["O", 0.9565, 0.5074, 0.8028], ["Al", 0.6627, 0.2648, 0.8838], ["Al", 0.6072, 0.0019, 0.8478], ["O", 0.6419, 0.6977, 0.9102], ["O", 0.1583, 0.3409, 0.6534], ["O", 0.655, 0.2402, 0.8025], ["Nb", 0.3074, 0.8882, 0.6871], ["Al", 0.1716, 0.1909, 0.6651], ["O", 0.4538, 0.9657, 0.6591], ["Al", 0.6794, 0.6559, 0.6696], ["O", 0.3056, 0.7291, 0.7731], ["Al", 0.8621, 0.0024, 0.9482], ["O", 0.2799, 0.6345, 0.6563], ["Al", 0.8238, 0.973, 0.8802], ["Al", 0.8308, 0.4876, 0.6707], ["O", 0.3988, 0.2416, 0.852], ["Al", 0.3107, 0.1791, 0.7278], ["Nb", 0.256, 0.628, 0.7363], ["O", 0.1612, 0.306, 0.9575], ["O", 0.0122, 0.0458, 0.6532], ["Nb", 0.8283, 0.0155, 0.6786], ["O", 0.2499, 0.5753, 0.8243], ["O", 0.7642, 0.0834, 0.6486], ["O", 0.3379, 0.7082, 0.9608], ["O", 0.8145, 0.8281, 0.8617], ["O", 0.0338, 0.1817, 0.75], ["O", 0.4042, 0.4155, 0.9139], ["O", 0.7171, 0.8159, 0.6543], ["Al", 0.9356, 0.1983, 0.8318], ["O", 0.5437, 0.3801, 0.8094], ["O", 0.659, 0.3483, 0.6568], ["Nb", 0.4715, 0.5734, 0.8911], ["O", 0.9883, 0.4527, 0.9575], ["O", 0.9986, 0.9741, 0.9609], ["O", 0.7675, 0.9532, 0.7558], ["O", 0.9768, 0.4756, 0.6564], ["O", 0.0132, 0.8013, 0.9086], ["O", 0.4484, 0.2211, 0.7585], ["Nb", 0.9423, 0.3093, 0.9317], ["Al", 0.2819, 0.2824, 0.9368], ["O", 0.504, 0.5322, 0.8537], ["O", 0.7092, 0.8509, 0.9609], ["O", 0.3197, 0.0414, 0.705], ["O", 0.107, 0.6219, 0.8709], ["O", 0.9301, 0.1907, 0.6946], ["O", 0.6478, 0.6156, 0.707], ["O", 0.2114, 0.1676, 0.9043], ["O", 0.7817, 0.6253, 0.8112], ["O", 0.8878, 0.7519, 0.751], ["O", 0.7991, 0.291, 0.9072], ["Al", 0.1081, 0.2228, 0.8838], ["O", 0.5734, 0.1355, 0.8565], ["Nb", 0.8896, 0.8045, 0.8284], ["Al", 0.616, 0.2466, 0.7647], ["Al", 0.4449, 0.3652, 0.7773], ["O", 0.1872, 0.204, 0.7023], ["O", 0.655, 0.1556, 0.7388], ["O", 0.673, 0.9358, 0.7024], ["Nb", 0.9657, 0.9686, 0.7485], ["Al", 0.5413, 0.2458, 0.8324], ["O", 0.1392, 0.4461, 0.7083], ["Al", 0.3137, 0.8364, 0.9464], ["O", 0.2264, 0.3569, 0.8596], ["O", 0.5276, 0.5067, 0.6541], ["O", 0.1575, 0.4712, 0.7669], ["O", 0.5702, 0.5194, 0.7567]]}, "structure_after_r2scan": {"lattice_angstrom": [[9.567, 5.524, 0.0], [-9.567, 5.524, 0.0], [0.0, 0.0, 45.606]], "sites_fractional": [["Ga", 0.9985, 0.4999, 0.6145], ["Ga", 0.1663, 0.8346, 0.6175], ["Ga", 0.9983, 0.002, 0.6139], ["Ga", 0.1656, 0.3371, 0.6125], ["Ga", 0.3288, 0.6656, 0.6178], ["Ga", 0.3337, 0.1683, 0.6123], ["Ga", 0.5002, 0.5026, 0.6133], ["Ga", 0.672, 0.8354, 0.6155], ["Ga", 0.4979, 0.9969, 0.6194], ["Ga", 0.6647, 0.3324, 0.6148], ["Ga", 0.8338, 0.6663, 0.6145], ["Ga", 0.8272, 0.1612, 0.6129], ["N", 0.1638, 0.668, 0.6015], ["N", 0.3334, 0.9997, 0.602], ["N", 0.1666, 0.1691, 0.5999], ["N", 0.3342, 0.5033, 0.6007], ["N", 0.5002, 0.8319, 0.6037], ["N", 0.5017, 0.3357, 0.6002], ["N", 0.6682, 0.6671, 0.6003], ["N", 0.8333, 0.9978, 0.599], ["N", 0.6591, 0.1645, 0.6016], ["N", 0.832, 0.4983, 0.6011], ["N", 0.0001, 0.8342, 0.6021], ["N", 0.995, 0.3318, 0.6007], ["Ga", 0.1667, 0.6674, 0.5588], ["Ga", 0.3337, 0.999, 0.559], ["Ga", 0.1664, 0.1668, 0.5576], ["Ga", 0.334, 0.5015, 0.5581], ["Ga", 0.4999, 0.8333, 0.5598], ["Ga", 0.5008, 0.334, 0.5577], ["Ga", 0.6673, 0.6674, 0.558], ["Ga", 0.8332, 0.999, 0.5573], ["Ga", 0.6642, 0.1656, 0.5587], ["Ga", 0.8332, 0.4997, 0.5582], ["Ga", 0.0007, 0.8335, 0.5588], ["Ga", 0.999, 0.3332, 0.5579], ["N", 0.0, 0.5, 0.5442], ["N", 0.1667, 0.8333, 0.5442], ["N", 0.0, 0.0, 0.5442], ["N", 0.1667, 0.3333, 0.5442], ["N", 0.3333, 0.6667, 0.5442], ["N", 0.3333, 0.1667, 0.5442], ["N", 0.5, 0.5, 0.5442], ["N", 0.6667, 0.8333, 0.5442], ["N", 0.5, 0.0, 0.5442], ["N", 0.6667, 0.3333, 0.5442], ["N", 0.8333, 0.6667, 0.5442], ["N", 0.8333, 0.1667, 0.5442], ["Ga", 0.0, 0.5, 0.5013], ["Ga", 0.1667, 0.8333, 0.5013], ["Ga", 0.0, 0.0, 0.5013], ["Ga", 0.1667, 0.3333, 0.5013], ["Ga", 0.3333, 0.6667, 0.5013], ["Ga", 0.3333, 0.1667, 0.5013], ["Ga", 0.5, 0.5, 0.5013], ["Ga", 0.6667, 0.8333, 0.5013], ["Ga", 0.5, 0.0, 0.5013], ["Ga", 0.6667, 0.3333, 0.5013], ["Ga", 0.8333, 0.6667, 0.5013], ["Ga", 0.8333, 0.1667, 0.5013], ["N", 0.1667, 0.6667, 0.4873], ["N", 0.3333, 1.0, 0.4873], ["N", 0.1667, 0.1667, 0.4873], ["N", 0.3333, 0.5, 0.4873], ["N", 0.5, 0.8333, 0.4873], ["N", 0.5, 0.3333, 0.4873], ["N", 0.6667, 0.6667, 0.4873], ["N", 0.8333, 1.0, 0.4873], ["N", 0.6667, 0.1667, 0.4873], ["N", 0.8333, 0.5, 0.4873], ["N", 0.0, 0.8333, 0.4873], ["N", 1.0, 0.3333, 0.4873], ["Ga", 0.1667, 0.6667, 0.4444], ["Ga", 0.3333, 1.0, 0.4444], ["Ga", 0.1667, 0.1667, 0.4444], ["Ga", 0.3333, 0.5, 0.4444], ["Ga", 0.5, 0.8333, 0.4444], ["Ga", 0.5, 0.3333, 0.4444], ["Ga", 0.6667, 0.6667, 0.4444], ["Ga", 0.8333, 1.0, 0.4444], ["Ga", 0.6667, 0.1667, 0.4444], ["Ga", 0.8333, 0.5, 0.4444], ["Ga", 0.0, 0.8333, 0.4444], ["Ga", 1.0, 0.3333, 0.4444], ["N", 0.0, 0.5, 0.4303], ["N", 0.1667, 0.8333, 0.4303], ["N", 0.0, 0.0, 0.4303], ["N", 0.1667, 0.3333, 0.4303], ["N", 0.3333, 0.6667, 0.4303], ["N", 0.3333, 0.1667, 0.4303], ["N", 0.5, 0.5, 0.4303], ["N", 0.6667, 0.8333, 0.4303], ["N", 0.5, 0.0, 0.4303], ["N", 0.6667, 0.3333, 0.4303], ["N", 0.8333, 0.6667, 0.4303], ["N", 0.8333, 0.1667, 0.4303], ["Ga", 0.0, 0.5, 0.3874], ["Ga", 0.1667, 0.8333, 0.3874], ["Ga", 0.0, 0.0, 0.3874], ["Ga", 0.1667, 0.3333, 0.3874], ["Ga", 0.3333, 0.6667, 0.3874], ["Ga", 0.3333, 0.1667, 0.3874], ["Ga", 0.5, 0.5, 0.3874], ["Ga", 0.6667, 0.8333, 0.3874], ["Ga", 0.5, 0.0, 0.3874], ["Ga", 0.6667, 0.3333, 0.3874], ["Ga", 0.8333, 0.6667, 0.3874], ["Ga", 0.8333, 0.1667, 0.3874], ["N", 0.1667, 0.6667, 0.3734], ["N", 0.3333, 1.0, 0.3734], ["N", 0.1667, 0.1667, 0.3734], ["N", 0.3333, 0.5, 0.3734], ["N", 0.5, 0.8333, 0.3734], ["N", 0.5, 0.3333, 0.3734], ["N", 0.6667, 0.6667, 0.3734], ["N", 0.8333, 1.0, 0.3734], ["N", 0.6667, 0.1667, 0.3734], ["N", 0.8333, 0.5, 0.3734], ["N", 0.0, 0.8333, 0.3734], ["N", 1.0, 0.3333, 0.3734], ["H", 0.3333, 1.0, 0.351], ["H", 0.1667, 0.1667, 0.351], ["H", 0.3333, 0.5, 0.351], ["H", 0.5, 0.8333, 0.351], ["H", 0.6667, 0.6667, 0.351], ["H", 0.6667, 0.1667, 0.351], ["H", 0.8333, 0.5, 0.351], ["H", 0.0, 0.8333, 0.351], ["H", 1.0, 0.3333, 0.351], ["Ga", 0.0005, 0.4958, 0.9982], ["Ga", 0.1658, 0.831, 0.0027], ["Ga", 0.0047, 0.9984, 0.002], ["Ga", 0.1674, 0.332, 0.9978], ["Ga", 0.3349, 0.6681, 0.9984], ["Ga", 0.3356, 0.171, 0.9997], ["Ga", 0.5034, 0.5033, 0.001], ["Ga", 0.6692, 0.8354, 0.0019], ["Ga", 0.499, 0.0018, 0.9991], ["Ga", 0.6665, 0.3331, 0.999], ["Ga", 0.8318, 0.6659, 0.0004], ["Ga", 0.835, 0.168, 0.0026], ["N", 0.1638, 0.662, 0.0139], ["N", 0.3331, 0.0022, 0.0141], ["N", 0.169, 0.1672, 0.0139], ["N", 0.3321, 0.5002, 0.0131], ["N", 0.5028, 0.8374, 0.0137], ["N", 0.5013, 0.3346, 0.0145], ["N", 0.6709, 0.6708, 0.0157], ["N", 0.8383, 0.0017, 0.015], ["N", 0.6664, 0.1648, 0.0141], ["N", 0.8353, 0.4997, 0.0125], ["N", 0.9991, 0.8304, 0.0152], ["N", 0.0035, 0.3339, 0.014], ["Ga", 0.166, 0.6649, 0.0566], ["Ga", 0.3339, 0.0011, 0.0569], ["Ga", 0.1677, 0.1676, 0.0567], ["Ga", 0.3328, 0.5001, 0.056], ["Ga", 0.5, 0.834, 0.0565], ["Ga", 0.5003, 0.3335, 0.0568], ["Ga", 0.6673, 0.667, 0.0576], ["Ga", 0.8338, 1.0, 0.0575], ["Ga", 0.6658, 0.1661, 0.0568], ["Ga", 0.8339, 0.4998, 0.0561], ["Ga", 0.9994, 0.8325, 0.0576], ["Ga", 0.0016, 0.3343, 0.0567], ["N", 0.0, 0.5, 0.071], ["N", 0.1667, 0.8333, 0.071], ["N", 0.0, 0.0, 0.071], ["N", 0.1667, 0.3333, 0.071], ["N", 0.3333, 0.6667, 0.071], ["N", 0.3333, 0.1667, 0.071], ["N", 0.5, 0.5, 0.071], ["N", 0.6667, 0.8333, 0.071], ["N", 0.5, 0.0, 0.071], ["N", 0.6667, 0.3333, 0.071], ["N", 0.8333, 0.6667, 0.071], ["N", 0.8333, 0.1667, 0.071], ["Ga", 0.0, 0.5, 0.1139], ["Ga", 0.1667, 0.8333, 0.1139], ["Ga", 0.0, 0.0, 0.1139], ["Ga", 0.1667, 0.3333, 0.1139], ["Ga", 0.3333, 0.6667, 0.1139], ["Ga", 0.3333, 0.1667, 0.1139], ["Ga", 0.5, 0.5, 0.1139], ["Ga", 0.6667, 0.8333, 0.1139], ["Ga", 0.5, 0.0, 0.1139], ["Ga", 0.6667, 0.3333, 0.1139], ["Ga", 0.8333, 0.6667, 0.1139], ["Ga", 0.8333, 0.1667, 0.1139], ["N", 0.1667, 0.6667, 0.1279], ["N", 0.3333, 1.0, 0.1279], ["N", 0.1667, 0.1667, 0.1279], ["N", 0.3333, 0.5, 0.1279], ["N", 0.5, 0.8333, 0.1279], ["N", 0.5, 0.3333, 0.1279], ["N", 0.6667, 0.6667, 0.1279], ["N", 0.8333, 1.0, 0.1279], ["N", 0.6667, 0.1667, 0.1279], ["N", 0.8333, 0.5, 0.1279], ["N", 0.0, 0.8333, 0.1279], ["N", 1.0, 0.3333, 0.1279], ["Ga", 0.1667, 0.6667, 0.1708], ["Ga", 0.3333, 1.0, 0.1708], ["Ga", 0.1667, 0.1667, 0.1708], ["Ga", 0.3333, 0.5, 0.1708], ["Ga", 0.5, 0.8333, 0.1708], ["Ga", 0.5, 0.3333, 0.1708], ["Ga", 0.6667, 0.6667, 0.1708], ["Ga", 0.8333, 1.0, 0.1708], ["Ga", 0.6667, 0.1667, 0.1708], ["Ga", 0.8333, 0.5, 0.1708], ["Ga", 0.0, 0.8333, 0.1708], ["Ga", 1.0, 0.3333, 0.1708], ["N", 0.0, 0.5, 0.1849], ["N", 0.1667, 0.8333, 0.1849], ["N", 0.0, 0.0, 0.1849], ["N", 0.1667, 0.3333, 0.1849], ["N", 0.3333, 0.6667, 0.1849], ["N", 0.3333, 0.1667, 0.1849], ["N", 0.5, 0.5, 0.1849], ["N", 0.6667, 0.8333, 0.1849], ["N", 0.5, 0.0, 0.1849], ["N", 0.6667, 0.3333, 0.1849], ["N", 0.8333, 0.6667, 0.1849], ["N", 0.8333, 0.1667, 0.1849], ["Ga", 0.0, 0.5, 0.2278], ["Ga", 0.1667, 0.8333, 0.2278], ["Ga", 0.0, 0.0, 0.2278], ["Ga", 0.1667, 0.3333, 0.2278], ["Ga", 0.3333, 0.6667, 0.2278], ["Ga", 0.3333, 0.1667, 0.2278], ["Ga", 0.5, 0.5, 0.2278], ["Ga", 0.6667, 0.8333, 0.2278], ["Ga", 0.5, 0.0, 0.2278], ["Ga", 0.6667, 0.3333, 0.2278], ["Ga", 0.8333, 0.6667, 0.2278], ["Ga", 0.8333, 0.1667, 0.2278], ["N", 0.1667, 0.6667, 0.2418], ["N", 0.3333, 1.0, 0.2418], ["N", 0.1667, 0.1667, 0.2418], ["N", 0.3333, 0.5, 0.2418], ["N", 0.5, 0.8333, 0.2418], ["N", 0.5, 0.3333, 0.2418], ["N", 0.6667, 0.6667, 0.2418], ["N", 0.8333, 1.0, 0.2418], ["N", 0.6667, 0.1667, 0.2418], ["N", 0.8333, 0.5, 0.2418], ["N", 0.0, 0.8333, 0.2418], ["N", 1.0, 0.3333, 0.2418], ["H", 0.3333, 1.0, 0.2642], ["H", 0.1667, 0.1667, 0.2642], ["H", 0.3333, 0.5, 0.2642], ["H", 0.5, 0.8333, 0.2642], ["H", 0.6667, 0.6667, 0.2642], ["H", 0.6667, 0.1667, 0.2642], ["H", 0.8333, 0.5, 0.2642], ["H", 0.0, 0.8333, 0.2642], ["H", 1.0, 0.3333, 0.2642], ["O", 0.8527, 0.1507, 0.9621], ["Al", 0.4997, 0.1814, 0.9447], ["O", 0.3131, 0.3488, 0.7469], ["O", 0.3367, 0.216, 0.652], ["O", 0.1707, 0.8474, 0.6576], ["O", 0.7633, 0.0708, 0.8224], ["O", 0.5606, 0.9403, 0.7787], ["O", 0.9807, 0.1279, 0.8602], ["O", 0.0152, 0.3892, 0.8443], ["O", 0.6704, 0.9751, 0.8783], ["O", 0.5042, 0.2105, 0.9059], ["O", 0.5364, 0.5372, 0.9629], ["Nb", 0.778, 0.4621, 0.8115], ["Al", 0.672, 0.6792, 0.9468], ["Nb", 0.1477, 0.8094, 0.882], ["O", 0.2658, 0.9901, 0.8681], ["O", 0.0426, 0.8172, 0.8401], ["O", 0.7155, 0.3953, 0.8518], ["Al", 0.1402, 0.4846, 0.6705], ["Al", 0.3442, 0.1514, 0.8841], ["O", 0.0374, 0.2801, 0.8003], ["Al", 0.1701, 0.3195, 0.7737], ["O", 0.4062, 0.6153, 0.7243], ["Nb", 0.6059, 0.9784, 0.7381], ["O", 0.4554, 0.0091, 0.9584], ["O", 0.0829, 0.3552, 0.9034], ["Al", 0.3857, 0.3912, 0.8362], ["Al", 0.183, 0.5208, 0.862], ["Al", 0.4976, 0.3429, 0.6689], ["O", 0.4616, 0.3464, 0.7055], ["Nb", 0.758, 0.584, 0.7381], ["O", 0.3404, 0.6288, 0.8839], ["Al", 0.7269, 0.9424, 0.7933], ["O", 0.5934, 0.7683, 0.8065], ["O", 0.2821, 0.8403, 0.9099], ["O", 0.4464, 0.8876, 0.8328], ["O", 0.4273, 0.8717, 0.7217], ["O", 0.8372, 0.6914, 0.9589], ["O", 0.3085, 0.358, 0.8004], ["Nb", 0.419, 0.7576, 0.8057], ["O", 0.9019, 0.0693, 0.9141], ["O", 0.8193, 0.6331, 0.6554], ["O", 0.8268, 0.5183, 0.7081], ["O", 0.3538, 0.1987, 0.958], ["Al", 0.0814, 0.2719, 0.7163], ["O", 0.8991, 0.938, 0.7974], ["O", 0.7433, 0.4384, 0.765], ["O", 0.9255, 0.9504, 0.7099], ["O", 0.1557, 0.0428, 0.7495], ["O", 0.1814, 0.7086, 0.7092], ["Al", 0.0872, 0.4636, 0.8059], ["Al", 0.4654, 0.4936, 0.7244], ["O", 0.653, 0.3012, 0.9604], ["Al", 0.0048, 0.8258, 0.9455], ["O", 0.1536, 0.8304, 0.9618], ["O", 0.9567, 0.5128, 0.8026], ["Al", 0.6654, 0.2705, 0.8841], ["Al", 0.6118, 0.0121, 0.8475], ["O", 0.6423, 0.6995, 0.9103], ["O", 0.1588, 0.342, 0.6534], ["O", 0.653, 0.2459, 0.8023], ["Nb", 0.3082, 0.8943, 0.687], ["Al", 0.1724, 0.1926, 0.6652], ["O", 0.4539, 0.9687, 0.659], ["Al", 0.6807, 0.6579, 0.6695], ["O", 0.31, 0.7397, 0.7716], ["Al", 0.8561, 0.0009, 0.9486], ["O", 0.2801, 0.6343, 0.656], ["Al", 0.8308, 0.9907, 0.8804], ["Al", 0.8314, 0.4892, 0.6709], ["O", 0.4033, 0.2517, 0.8521], ["Al", 0.3111, 0.1839, 0.7279], ["Nb", 0.2578, 0.6344, 0.7359], ["O", 0.1593, 0.3044, 0.9579], ["O", 0.0136, 0.0474, 0.6533], ["Nb", 0.831, 0.018, 0.6788], ["O", 0.2563, 0.5892, 0.8227], ["O", 0.766, 0.0868, 0.6489], ["O", 0.3361, 0.7103, 0.9607], ["O", 0.8195, 0.8448, 0.8618], ["O", 0.0347, 0.1874, 0.7501], ["O", 0.3997, 0.4249, 0.9141], ["O", 0.7186, 0.8178, 0.6543], ["Al", 0.941, 0.2122, 0.8319], ["O", 0.5419, 0.3873, 0.8097], ["O", 0.6592, 0.35, 0.657], ["Nb", 0.4734, 0.5802, 0.8903], ["O", 0.9859, 0.4454, 0.9575], ["O", 0.9944, 0.9732, 0.9606], ["O", 0.7705, 0.9638, 0.7553], ["O", 0.9772, 0.4772, 0.6565], ["O", 0.0136, 0.8088, 0.9081], ["O", 0.4484, 0.2258, 0.7586], ["Nb", 0.9424, 0.3029, 0.9314], ["Al", 0.2823, 0.2869, 0.9367], ["O", 0.5175, 0.5453, 0.8534], ["O", 0.7057, 0.8476, 0.9612], ["O", 0.32, 0.0473, 0.7048], ["O", 0.1159, 0.6375, 0.8692], ["O", 0.9328, 0.194, 0.6944], ["O", 0.6483, 0.6199, 0.7069], ["O", 0.215, 0.177, 0.9033], ["O", 0.7819, 0.6324, 0.8117], ["O", 0.8869, 0.7562, 0.7511], ["O", 0.801, 0.2908, 0.9069], ["Al", 0.1256, 0.2459, 0.8822], ["O", 0.5757, 0.1435, 0.8565], ["Nb", 0.8884, 0.8136, 0.8284], ["Al", 0.6165, 0.252, 0.7645], ["Al", 0.4447, 0.3703, 0.777], ["O", 0.1878, 0.2069, 0.7023], ["O", 0.6572, 0.1646, 0.738], ["O", 0.6761, 0.9401, 0.7024], ["Nb", 0.967, 0.9736, 0.7487], ["Al", 0.5428, 0.2518, 0.8323], ["O", 0.1414, 0.4496, 0.7081], ["Al", 0.3127, 0.8391, 0.9463], ["O", 0.2442, 0.3798, 0.8589], ["O", 0.5289, 0.5085, 0.6541], ["O", 0.1603, 0.4794, 0.7664], ["O", 0.5703, 0.5241, 0.7564]]}, "definitions": "The barrier for holes is the channel's valence edge less the insulator's, and that for electrons is the insulator's conduction edge less the channel's. By our own rule, the glass's valence edge passes over one filled level for every 20 anions, which in oxides usually puts it 0.2 to 0.7 eV under the highest, and with nitrogen can put it further. Its conduction edge passes over up to as many empty levels that are spread over fewer than ten atoms.", "run_times": ["r²SCAN and HSE06 on the channel's crystal (4 atoms): 11 s on 16 vCPUs (Intel Xeon).", "melt, quench and vibrations of the glass with PET-MAD, 6 runs (112 atoms): 2,189 to 4,916 s each on 4 vCPUs (AMD EPYC).", "r²SCAN relaxation of the glass in the DFT code, 6 runs (112 atoms): 214 to 673 s each on 16 vCPUs (AMD EPYC, Intel Xeon).", "levels of the glass in the DFT code, once with HSE06 and twice with dielectric-dependent PBE0, 6 runs (112 atoms): 176 to 560 s each on 16 vCPUs (AMD EPYC, Intel Xeon).", "melt and quench of the insulator on the channel with PET-MAD, 10 runs (289 atoms): 715 to 1,862 s each on 16 vCPUs (AMD EPYC, Intel Xeon).", "r²SCAN relaxation of the stack in the DFT code, 10 runs (379 atoms): 318 to 769 s each on 16 vCPUs (AMD EPYC, Intel Xeon)."]}